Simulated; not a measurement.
{"material": "Sb₂Te₂Se on SnS₂", "family": "stacked monolayers of unlike semiconductors", "design": {"first": "SnS2", "second": "Sb2Te2Se"}, "what": "The band offsets of one monolayer on another. The barrier for an electron is the second sheet's conduction edge less the first's, and for a hole the first's valence edge less the second's. Where a sheet's two faces are of different elements, the one named last faces the other sheet. A polar sheet's free structure may be given either way up. No sheet's stability was tested. Structures are Cartesian, in Å.", "method": "Each free sheet is relaxed in r²SCAN+rVV10 within its structure type, after a rough relaxation in PBEsol. Its band edges against the vacuum are HSE06's, with r²SCAN's shift by spin–orbit coupling. A slightly strained common cell, relaxed in r²SCAN+rVV10, adds the dipole that joining makes. It stands for a twisted or incommensurate stack, on which the spacing and binding depend. The sheets' mixing of states and screening of each other are left out, as are excitons, and an alloy is one ordered cell. All is in VASP, without spin polarisation.", "check_against_measurements": {"summary": "No barrier for electrons was scored against a measurement in this family. Five between dichalcogenides of Mo, W or Pt were missed by 0.07 eV on average (Baranowski 2017, Li 2021, Catanzaro 2023, Zhao 2024, Zhang 2025). The one that was found for another sheet, from MoS₂ into BN, is converted from two measurements for holes that disagree (Xing 2020, Huberich 2026), and the calculation is 1.3 eV under their mean. The barrier for holes failed its check, mostly through doubtful measurements that it missed by up to 2.8 eV, as from WSe₂ into SnS₂ (Zribi 2019). It was 0.4 to 0.5 eV too small into BN from three dichalcogenides (Ulstrup 2019, Sushko 2020, Magorrian 2022), and 0.4 too large from MoSe₂ into PbI₂ (Xiao 2020). From WS₂ into GaS it is 0.97 eV, against 0.58 for stoichiometric GaS and 0.92 for a sulphur-poor film (Lu 2021). The least change below is a guess from those misses. No binding energy was checked.", "properties": {"barrier for electrons": {"bar": "unchecked", "least_change_taken_as_resolved": "0.6 eV"}}, "failed": {"barrier for holes": "an error in a change of 1.12 eV, against a bar of 0.35 and 1.07 for predicting no change, mostly through three doubtful measurements among nine"}}, "caution": "Some of these results are doubtful; see the notes after them.", "first": {"name": "SnS2", "formula": "SnS2", "structure_type": "octahedra, like CdI₂", "edges_against_the_facing_vacuum_eV": {"r2SCAN": {"valence": -7.094, "conduction": -5.125}, "HSE06": {"valence": -7.396, "conduction": -4.936}, "HSE06_with_spin_orbit_shift": {"valence": -7.391, "conduction": -4.934}}, "edges_in_this_cell's_zone": ["0.28 Å⁻¹ from Γ", "M"], "gap_eV": 2.457, "least_direct_gap_eV": 2.74, "vacuum_rise_from_far_to_facing_side_eV": 0.0, "before_relaxing": {"symbols": ["S", "Sn", "S"], "cell": [[3.4892, 0.0, 0.0], [-1.7446, 3.021736, 0.0], [0.0, 0.0, 16.753491]], "positions": [[-0.0, 2.014491, 7.0], [0.0, 0.0, 8.376745], [1.7446, 1.007245, 9.753491]]}, "relaxed": {"symbols": ["S", "Sn", "S"], "cell": [[3.656027, 0.0, 0.0], [-1.828014, 3.166213, 0.0], [0.0, 0.0, 16.933342]], "positions": [[-0.0, 2.110808, 7.0], [-0.0, 0.0, 8.466671], [1.828014, 1.055404, 9.933342]]}}, "second": {"name": "Sb2Te2Se", "formula": "Sb2Te2Se", "structure_type": "five planes, like Bi₂Te₃", "edges_against_the_facing_vacuum_eV": {"r2SCAN": {"valence": -5.104, "conduction": -4.239}, "HSE06": {"valence": -5.261, "conduction": -4.224}, "HSE06_with_spin_orbit_shift": {"valence": -5.204, "conduction": -4.442}}, "edges_in_this_cell's_zone": ["0.13 Å⁻¹ from Γ", "Γ"], "gap_eV": 0.762, "least_direct_gap_eV": 0.949, "vacuum_rise_from_far_to_facing_side_eV": 0.0, "before_relaxing": {"symbols": ["Te", "Sb", "Se", "Sb", "Te"], "cell": [[4.245, 0.0, 0.0], [-2.1225, 3.676278, 0.0], [0.0, 0.0, 18.845763]], "positions": [[0.0, 0.0, 7.0], [0.0, 2.450852, 8.415], [2.1225, 1.225426, 9.422881], [0.0, 0.0, 10.430763], [0.0, 2.450852, 11.845763]]}, "relaxed": {"symbols": ["Te", "Sb", "Se", "Sb", "Te"], "cell": [[4.186684, 0.0, 0.0], [-2.093342, 3.625775, 0.0], [0.0, 0.0, 21.052656]], "positions": [[0.0, 0.0, 7.0], [0.0, 2.417183, 8.733736], [2.093342, 1.208592, 10.526328], [-0.0, 0.0, 12.31892], [0.0, 2.417183, 14.052656]]}}, "alignment": "type II, with electrons in SnS₂ and holes in Sb₂Te₂Se, 0.43 eV apart", "barriers_from_first_into_second_eV": {"electron": 0.334, "hole": -2.029}, "stack": {"principal_strains": [[-0.0041, -0.0041], [0.0042, 0.0042]], "spacing_A": 3.504, "rigid_binding_meV_per_A2": 13.6, "rise_of_second_sheet_by_the_dipole_eV": -0.158, "before_relaxing": {"symbols": ["S", "Sn", "S", "S", "Sn", "S", "S", "Sn", "S", "S", "Sn", "S", "Te", "Sb", "Se", "Sb", "Te", "Te", "Sb", "Se", "Sb", "Te", "Te", "Sb", "Se", "Sb", "Te"], "cell": [[7.281865, 0.0, 0.0], [-3.640933, 6.306281, 0.0], [0.0, 0.0, 27.477998]], "positions": [[0.0, 2.102093, 7.0], [0.0, 0.0, 8.466671], [1.820467, 1.051046, 9.933342], [-1.820466, 5.255233, 7.0], [-1.820466, 3.15314, 8.466671], [0.0, 4.204187, 9.933342], [3.640933, 2.102093, 7.0], [3.640932, 0.0, 8.466671], [5.461399, 1.051046, 9.933342], [1.820466, 5.255233, 7.0], [1.820466, 3.15314, 8.466671], [3.640933, 4.204187, 9.933342], [3.950932, 2.272094, 20.477998], [2.737288, 0.17, 18.744262], [1.523644, 2.272093, 16.95167], [3.950932, 2.272094, 15.159078], [2.737288, 0.17, 13.425342], [0.31, 4.374187, 20.477998], [-0.903644, 2.272094, 18.744262], [-2.117289, 4.374187, 16.95167], [0.31, 4.374187, 15.159078], [-0.903644, 2.272094, 13.425342], [0.31, 0.17, 20.477998], [2.737288, 4.374187, 18.744262], [5.164576, 0.17, 16.95167], [0.31, 0.17, 15.159078], [2.737288, 4.374187, 13.425342]]}, "relaxed": {"symbols": ["S", "Sn", "S", "S", "Sn", "S", "S", "Sn", "S", "S", "Sn", "S", "Te", "Sb", "Se", "Sb", "Te", "Te", "Sb", "Se", "Sb", "Te", "Te", "Sb", "Se", "Sb", "Te"], "cell": [[7.281865, 0.0, 0.0], [-3.640933, 6.306281, 0.0], [0.0, 0.0, 27.497903]], "positions": [[-0.003541, 2.103334, 7.0], [-0.000267, 0.000733, 8.473863], [1.813006, 1.058598, 9.951072], [-1.817894, 5.257739, 7.000043], [-1.819314, 3.152983, 8.475715], [0.0017, 4.205429, 9.959308], [3.640374, 2.101147, 7.000494], [3.64124, -0.000685, 8.477259], [5.456825, 1.043612, 9.954603], [1.821733, 5.252527, 7.000309], [1.819193, 3.153204, 8.475267], [3.652057, 4.202212, 9.945514], [3.950796, 2.272256, 20.495915], [2.736463, 0.169948, 18.770594], [1.525123, 2.269278, 16.978237], [3.951268, 2.271031, 15.189074], [2.743627, 0.161941, 13.455933], [0.309489, 4.374346, 20.497903], [-0.90338, 2.272507, 18.770086], [-2.121788, 4.374078, 16.979479], [0.31092, 4.374815, 15.182013], [-0.898679, 2.277787, 13.4526], [0.31013, 0.169972, 20.497017], [2.738291, 4.374301, 18.769501], [5.16678, 0.173028, 16.978864], [0.309648, 0.170563, 15.187169], [2.725524, 4.376116, 13.461771]]}}, "notes_on_the_results": {"warnings": ["One barrier is too near zero for this method to settle the type of alignment."]}, "run_times": ["r²SCAN+rVV10 relaxation of a free sheet in VASP, on 9×9 k-points (3 atoms): 256 s on 16 vCPUs (AMD EPYC).", "r²SCAN and HSE06 bands of a free sheet in VASP, on 18×18 k-points (3 atoms): 174 s on 16 vCPUs (Intel Xeon).", "r²SCAN bands of a free sheet with spin–orbit coupling in VASP, on 36×36 k-points (3 atoms): 240 s on 16 vCPUs (Intel Xeon).", "r²SCAN+rVV10 relaxation of a free sheet in VASP, on 8×8 k-points (5 atoms): 935 s on 16 vCPUs (AMD EPYC).", "r²SCAN and HSE06 bands of a free sheet in VASP, on 12×12 k-points (5 atoms): 254 s on 16 vCPUs (AMD EPYC).", "r²SCAN bands of a free sheet with spin–orbit coupling in VASP, on 24×24 k-points (5 atoms): 372 s on 16 vCPUs (AMD EPYC).", "r²SCAN+rVV10 search for the stack's spacing in VASP, on 3×3 k-points (27 atoms): 399 s on 16 vCPUs (AMD EPYC).", "r²SCAN+rVV10 relaxation of the stack in VASP, on 3×3 k-points (27 atoms): 717 s on 16 vCPUs (AMD EPYC).", "r²SCAN+rVV10 energy and dipole of the stack in VASP, on 3×3 k-points (27 atoms): 318 s on 16 vCPUs (AMD EPYC).", "r²SCAN+rVV10 energy and dipole of the stack's lower sheet in VASP, on 3×3 k-points (12 atoms): 125 s on 16 vCPUs (AMD EPYC).", "r²SCAN+rVV10 energy and dipole of the stack's upper sheet in VASP, on 3×3 k-points (15 atoms): 140 s on 16 vCPUs (AMD EPYC)."]}